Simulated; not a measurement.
{"formula": "C10H20F2N2O2Si2", "space_group": "P2_1/c", "property": "effective masses", "method": {"name": "r²SCAN+rVV10 without spin–orbit coupling or phonons, as the bare bands' conductivity masses, averaged over each edge's carriers at 300 K", "program": "The DFT code and BoltzTraP2 26.3.1"}, "notes": ["A carrier's mass is the harmonic mean over directions.", "The distance to the next band is the least at one k-point, among the states within 0.1 eV of the edge.", "A density-of-states mass gives the effective density of states at 300 K, and can lie under the conductivity mass where a band isn't parabolic.", "Coordinates of k are in the reciprocal axes of the conventional cell.", "The remaining notes are on the crystal's structure and ground state.", "In a crystal of molecules, the gap in r²SCAN+rVV10 was typically 35 to 45% narrower than by G₀W₀ in our tests."], "caution": "The crystal's structure or ground state is in some doubt; see the notes after the results.", "structure": {"cell": {"a": 6.97, "b": 9.552, "c": 10.264, "beta": 88.34}, "sites": [["N", "4e", 0.0174, 0.0594, 0.1231], ["H", "4e", 0.0615, 0.2469, 0.2218], ["H", "4e", 0.1294, 0.0879, 0.5469], ["H", "4e", 0.1386, 0.096, 0.3039], ["H", "4e", 0.2167, 0.1731, 0.0116], ["H", "4e", 0.325, 0.4952, -0.0332], ["H", "4e", 0.363, 0.666, 0.7619], ["H", "4e", 0.3064, 0.0168, 0.079], ["H", "4e", 0.3621, 0.1026, 0.6107], ["H", "4e", 0.4681, 0.697, 0.6065], ["H", "4e", 0.5322, 0.6988, 0.2414], ["Si", "4e", 0.2122, 0.631, 0.1577], ["C", "4e", 0.0241, 0.1377, 0.2442], ["C", "4e", 0.1528, 0.5095, 0.4073], ["C", "4e", 0.1813, 0.0636, 0.0338], ["C", "4e", 0.2638, 0.468, 0.0627], ["C", "4e", 0.4135, 0.7484, 0.695], ["O", "4e", 0.2923, 0.5208, 0.3285], ["F", "4e", 0.1203, 0.7264, 0.0365]], "relaxed_in": "r²SCAN+rVV10", "starting_structure": "a measured one from the Crystallography Open Database"}, "values": {"electron_mass_mₑ": 14, "electron_masses_by_direction_mₑ": {"at 15° from c": 11, "at 15° from the normal to the bc plane": 16, "along b": 18}, "electron_density_of_states_mass_mₑ": 8.0, "effective_density_of_conduction_states_at_300_K_per_cm3": 5.6e+20, "conduction_bottom_at": "zone-boundary point k = (0.5, 0, 0)", "distance_to_the_next_conduction_band_eV": 0.0, "hole_mass_mₑ": 5.3, "hole_masses_by_direction_mₑ": {"at 7° from c": 3.9, "at 7° from the normal to the bc plane": 6.3, "along b": 6.7}, "hole_density_of_states_mass_mₑ": 6.7, "effective_density_of_valence_states_at_300_K_per_cm3": 4.4e+20, "valence_top_at": "near k = (0.11, 0.03, 0.5)", "distance_to_the_next_valence_band_eV": 0.0}, "ground_state": {"method": "r²SCAN+rVV10", "program": "dft", "energy_above_hull_meV_per_atom": 235, "magnetic_order": "none"}, "notes_on_the_results": {"notes": ["The remaining notes are on the crystal's structure and ground state.", "The crystal's relaxation moved far from the starting structure.", "Its volume ends 8% smaller and its cell's b ends 8% shorter than in the measured structure from which it began. The calculation leaves out thermal and zero-point expansion."], "on_the_method": {"known_error": "We have no test on crystals of molecules or on bands as narrow as its electrons' and holes', whose masses depend strongly on the functional, and whose real carriers often hop as small polarons."}}, "run_times": {"this_property": ["r²SCAN+rVV10 single point with band energies, 6 runs (76 atoms, 16 k-points): from 10 s (bands at 1 k-point) to 2.1 min (bands at 320 k-points) on 16 vCPUs (Intel Xeon), summing to 6.2 min.", "BoltzTraP2, band interpolation and Boltzmann transport (76 atoms, 8 bands, 354 irreducible k-points): 5 s on 4 vCPUs (AMD EPYC).", "Together these used 1.7 vCPU-hours."]}}